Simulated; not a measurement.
{"formula": "Nb2Co3Ir3", "space_group": "Pmmm", "property": "Mössbauer parameters", "of": {"nucleus": "193Ir"}, "method": {"name": "r²SCAN", "program": "dft", "known_error": "These runs use the DFT code's usual PAW data, as the ground state did."}, "notes": ["The hyperfine field rests on the calculated magnetic order, leaves out its orbital and dipolar parts, which can be as large, and isn't given as a value. It has hardly been tested at this nucleus, and may be several times off.", "Spin–orbit coupling is left out, which can move the gradients at and beside Ir. In our tests it moved some heavy elements' by next to nothing, and Bi's in Bi₂Se₃ by over half.", "The gradients are those of the magnetic state, whose order, uneven filling of the orbitals or slight distortion can give a site a gradient or an asymmetry that the structure's symmetry forbids.", "The remaining notes are on the crystal's structure and ground state.", "r²SCAN puts the magnetic metals Cr, Fe and Co too low in energy beside many of their compounds, so one that has been made can seem unstable, most of all where that element is among its competing phases.", "r²SCAN can give a metal moments that are too large, or that the real one lacks, and can choose the wrong order."], "caution": "The crystal's structure or ground state is in some doubt; see the notes after the results.", "structure": {"cell": {"a": 3.737, "b": 3.845, "c": 7.565}, "sites": [["Nb", "2q", 0, 0, 0.2416], ["Co", "1b", 0.5, 0, 0], ["Co", "1e", 0, 0.5, 0], ["Co", "1g", 0, 0.5, 0.5], ["Ir", "1d", 0.5, 0, 0.5], ["Ir", "2t", 0.5, 0.5, 0.2412]], "relaxed_in": "r²SCAN", "starting_structure": "a calculated one from the Alexandria database"}, "values": {"sites": {"Ir1": {"isomer_shift_mm_per_s": 0.94, "quadrupole_splitting_mm_per_s": 1.82, "Vzz_1e21_V_per_m2": 11.7, "asymmetry": 0.15, "Vzz_axis": "along a", "contact_hyperfine_field_T": null}, "Ir2": {"isomer_shift_mm_per_s": 1.23, "quadrupole_splitting_mm_per_s": 1.37, "Vzz_1e21_V_per_m2": 8.87, "asymmetry": 0.09, "Vzz_axis": "along a", "contact_hyperfine_field_T": null}}, "mean_isomer_shift_mm_per_s": 1.13}, "ground_state": {"method": "r²SCAN", "program": "dft", "energy_above_hull_meV_per_atom": 43, "magnetic_order": "antiferromagnetic", "kind_of_order_is_decided_in_this_method": false}, "notes_on_the_results": {"notes": ["The parameters are for atoms at rest. Velocities are for the γ ray of 73 keV. The splitting has the sign of eQVzz, for the ground level's tabulated quadrupole moment Q of +751 mb (Stone, IAEA, INDC(NDS)-0833, 2021). A site's number counts its element's sites in the structure's order.", "At Ir1 the calculation gives a contact hyperfine field of size 11.7 T.", "At Ir2 the calculation gives a contact hyperfine field of size 3.1 T.", "By Löwdin's projections in the DFT code, Ir1's d orbitals hold 7.96 electrons, and dxy + dx²−y² − (dxz + dyz)/2 − dz² is −0.02, with z along the axis of Vzz; Ir2's d orbitals hold 7.96 electrons, and dxy + dx²−y² − (dxz + dyz)/2 − dz² is 0.00, with z along the axis of Vzz. These counts move charge from anions to cations, so they compare only between sites with like neighbours, and to about 0.03 electron. A positive imbalance makes Vzz more positive, but uneven p orbitals, which aren't counted, often outweigh it.", "The isomer shift is against Ir metal, from the density at the nucleus by a straight line that is fitted to the measured shifts of 7 sites. So few sites make the known error itself unsure, and five of them are complex ions, which we calculated in salts of our own choice.", "The remaining notes are on the crystal's structure and ground state.", "In its magnetic order, a distortion shifts atoms by up to 0.02 Å, which is averaged out in the structure that is given."]}, "run_times": {"this_property": ["r²SCAN single point with electric field gradients (16 atoms, 882 k-points, spin-polarised): 10 min on 16 vCPUs (Intel Xeon).", "r²SCAN single point with electric field gradients on a coarser k-mesh as a check (16 atoms, 400 k-points, spin-polarised): 3.3 min on 16 vCPUs (Intel Xeon).", "r²SCAN single point (16 atoms, 400 k-points, spin-polarised): 3.8 min on 16 vCPUs (AMD EPYC).", "Together these used 4.7 vCPU-hours."]}}